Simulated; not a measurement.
{"formula": "BiMgAtO6", "space_group": "P312", "property": "relaxed structure and formation energy", "method": {"name": "r²SCAN", "program": "dft", "known_error": "On oxides and halides in our tests, it missed measured formation enthalpies by 0.07 eV per atom and volumes by 1% on average."}, "notes": ["A learned potential took the relaxation's first steps, and DFT finished it. No distortion of lower symmetry was looked for, except any that an order of spins or orbitals brings, so the crystal may be unstable against one.", "The values with spin–orbit coupling rest on a further run, with no atom moved. All the others leave it out. In our tests on four compounds of Pb, formation energies lay 0.12 eV per atom below measured enthalpies on average without the coupling, and 0.03 below with it.", "The hull is built from a list of measured and predicted phases of these elements, in the same method. Most of those were relaxed by a learned potential and then loosely by DFT, which in a few left the potential's cell as it was.", "Our list of phases has no other structure of this formula, so none was compared.", "Nearly all the compounds of At from which the hull is built are copies of like elements' compounds, so a missing competing phase is likelier than usual.", "Spin–orbit coupling, left out unless a result names it, is strong in At. In our r²SCAN tests it raised four astatides' formation energies by 0.2 eV per At atom, lowered KAtF₄'s by as much, and narrowed the astatides' gaps by up to 0.9 eV.", "Astatine has no stable isotope, so this crystal is radioactive.", "With spin–orbit coupling a gap in r²SCAN is usually too narrow, so it needn't be nearer the real one than the gap without."], "caution": "Some of these results are doubtful; see the notes after them.", "structure": {"cell": {"a": 5.347, "c": 4.964}, "sites": [["Bi", "1a", 0, 0, 0], ["Mg", "1d", "1/3", "2/3", 0.5], ["At", "1f", "2/3", "1/3", 0.5], ["O", "6l", 0.3668, 0.011, 0.7234]], "relaxed_in": "r²SCAN", "before_relaxation": {"source": "a guess, made by putting other elements into another crystal's structure, with its cell estimated from like compounds, by learned potentials and a fit to DFT's volumes", "space_group": "P312", "cell": {"a": 5.337, "c": 4.981}, "sites": [["Bi", "1a", 0, 0, 0], ["Mg", "1d", "1/3", "2/3", 0.5], ["At", "1f", "2/3", "1/3", 0.5], ["O", "6l", 0.3573, 0.0016, 0.7272]]}}, "values": {"formation_energy_eV_per_atom": -1.113, "energy_above_hull_meV_per_atom": 99, "band_gap_eV": 0.54, "gap_is_direct": false, "least_direct_gap_eV": 0.61, "density_g_per_cm3": 7.29, "volume_Å3_per_atom": 13.66, "magnetic_order": "none", "formation_energy_with_spin_orbit_eV_per_atom": -0.969, "band_gap_with_spin_orbit_eV": 0.38, "least_direct_gap_with_spin_orbit_eV": 0.44, "dimensions_of_bonding": 3, "is_polar": false, "nearest_neighbours_Å": {"At–O": 2.0, "Mg–O": 2.08, "Bi–O": 2.37}, "neighbours": {"Bi": "6 O at 2.37 Å [BiO₆ octahedron]", "Mg": "6 O at 2.08 Å [MgO₆ octahedron, angles 80 to 94°]", "At": "6 O at 2.00 Å", "O": "1 At at 2.00 Å, 1 Mg at 2.08 Å and 1 Bi at 2.37 Å"}, "shortest_distances_of_other_pairs_Å": {"Bi–Mg": 3.96}, "lowest_mixture_of_other_formulas": [{"formula": "BiAtO4", "space_group": "Pca2_1", "share_of_atoms": 0.667, "formation_energy_eV_per_atom": -0.822, "structure_is_by_analogy": true}, {"formula": "MgO", "space_group": "Fm-3m", "share_of_atoms": 0.222, "formation_energy_eV_per_atom": -2.973, "structure_is_from": "the Materials Project"}, {"formula": "O2", "space_group": "C2/m", "share_of_atoms": 0.111, "formation_energy_eV_per_atom": -0.028, "structure_is_from": "the Materials Project"}], "energy_above_that_mixture_meV_per_atom": 99}, "notes_on_the_results": {"notes": ["With a gap as narrow as this crystal's, r²SCAN can put the wrong valley lowest, as it does in Ge.", "Through its 6 O, Bi shares corners with 6 Mg and 6 At. Through its 6 O, Mg shares edges with 3 At, and corners with 6 Bi. Through its 6 O, At shares edges with 3 Mg, and corners with 6 Bi.", "The formation energy is relative to rhombohedral Bi, hcp Mg, solid At₂ (a calculated form, as the solid has never been made) and O₂ molecules.", "The relaxed crystal is itself among the listed phases, one built by analogy with a form of BiMgIO₆.", "No moments survive from a start with parallel spins.", "The band gap is indirect, from a point near k = (0.67, −0.33, 0.15) to a point near k = (0.66, −0.33, 0.29). At their nearest, the two edges' k-points lie 0.17 Å⁻¹ apart. The least direct gap lies at a point near k = (0.66, −0.33, 0.21). Here k is in the reciprocal axes of the conventional cell.", "Spin–orbit coupling changes the gap by at most a third, and on average narrows the direct gaps by under a third of the least one, so the bands are taken not to be inverted by it.", "At its size, the gap in r²SCAN is typically 20 to 40% too narrow, by our tests, and can be under half the real one."]}, "run_times": {"relaxation_and_ground_state": ["The learned potential PET-MAD, first guess at the structure, which DFT may not use (9 atoms): 12 s on 4 vCPUs (Intel Xeon).", "r²SCAN single point, 3 runs (9 atoms): from 11 s (5×5×5 k-mesh) to 29 s (96 k-points, spin-polarised) on 4 vCPUs (Intel Xeon), summing to 60 s.", "r²SCAN relaxation (9 atoms, 392 k-points, 11 steps): 60 s on 16 vCPUs (Intel Xeon).", "r²SCAN single point with band energies, 3 runs (9 atoms, 252 k-points): from 27 s (bands at 63 k-points) to 41 s (bands at 137 k-points) on 4 vCPUs (Intel Xeon), summing to 98 s.", "r²SCAN+SOC single point with band energies (9 atoms, 5×5×5 k-mesh, bands at 11 k-points): 53 s on 4 vCPUs (Intel Xeon).", "r²SCAN+SOC single point with band energies (9 atoms, 5×5×5 k-mesh, with a search for the band edges over many further k-points): 66 s on 16 vCPUs (Intel Xeon).", "Together these used 48 vCPU-minutes."]}}